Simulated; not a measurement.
{"formula": "BiCu3S3", "space_group": "P2_12_12_1", "property": "electronic permittivity and Born charges", "method": {"name": "HSE06 perturbation theory, with the ions held, on the structure from r²SCAN", "program": "dft", "known_error": "In our tests of HSE06 on 19 crystals without moments, the electronic permittivity was typically 2% from the measured one, and at worst 35% too low."}, "notes": ["The indices and the reflectance, at normal incidence, hold well below the gap and above the vibrations, and the polarisability is by Clausius and Mossotti's relation. A single permittivity is a mean over directions, and the single index and the reflectance follow from the mean electronic permittivity. The principal indices are listed lowest first, and the birefringence is their spread.", "Tensors have x along a and y in the plane of a and b, and a Born tensor is that of the atom at its site's listed position, with a row for each direction of the field. An element's sites are numbered in the structure's order.", "The structure's stability wasn't tested in HSE06.", "The values leave out spin–orbit coupling.", "The remaining notes are on the crystal's structure and ground state.", "r²SCAN puts Cu's and Ag's filled d levels too high, so such a compound's gap is typically 0.6 to 1.1 eV too narrow, and can close.", "With spin–orbit coupling a gap in r²SCAN is usually too narrow, so it needn't be nearer the real one than the gap without."], "caution": "Some of these results are doubtful; see the notes after them.", "values": {"electronic_permittivity": 8.46, "refractive_index": 2.91, "principal_refractive_indices": [2.816, 2.889, 3.017], "birefringence": 0.2, "reflectance_below_the_gap": 0.238, "electronic_polarisability_Å3_per_formula_unit": 22.9, "electronic_permittivity_tensor": [[8.34, 0, 0], [0, 7.93, 0], [0, 0, 9.1]], "born_charges_e": [{"site": "Bi", "mean": 3.32, "tensor": [[3.11, 0.38, 0.1], [0.17, 3.01, 0.15], [0.18, 0.17, 3.82]]}, {"site": "Cu1", "mean": 0.7, "tensor": [[0.56, -0.01, 0.14], [0.06, 0.72, -0.05], [0.09, 0.02, 0.81]]}, {"site": "Cu2", "mean": 0.68, "tensor": [[0.69, 0.09, 0.07], [-0.06, 0.71, -0.24], [0.12, -0.19, 0.64]]}, {"site": "Cu3", "mean": 0.67, "tensor": [[0.66, -0.03, -0.15], [-0.13, 0.64, -0.21], [-0.15, -0.18, 0.71]]}, {"site": "S1", "mean": -1.89, "tensor": [[-1.62, -0.28, -0.53], [-0.15, -1.68, 0.02], [-0.73, -0.3, -2.37]]}, {"site": "S2", "mean": -1.74, "tensor": [[-1.46, -0.48, 0.48], [-0.27, -1.46, -0.03], [0.69, 0.24, -2.3]]}, {"site": "S3", "mean": -1.73, "tensor": [[-1.94, -0.78, -0.09], [-0.58, -1.94, -0.02], [-0.02, 0.02, -1.31]]}]}, "structure": {"cell": {"a": 6.659, "b": 7.73, "c": 10.46}, "sites": [["Bi", "4a", 0.1232, 0.1961, 0.263], ["Cu", "4a", 0.0256, 0.5599, 0.5417], ["Cu", "4a", 0.0645, 0.1734, 0.5962], ["Cu", "4a", 0.1282, 0.3637, 0.9145], ["S", "4a", 0.0932, 0.8088, 0.4271], ["S", "4a", 0.1019, 0.8271, 0.0585], ["S", "4a", 0.118, 0.5514, 0.7491]], "relaxed_in": "r²SCAN", "starting_structure": "a measured one from the Crystallography Open Database"}, "ground_state": {"method": "r²SCAN", "program": "dft", "energy_above_hull_meV_per_atom": 12, "magnetic_order": "none"}, "notes_on_the_results": {"notes": ["Where the gap without exact exchange is narrow or closed, as it is here, HSE06's electronic permittivity can be far off. In our test on PbS, as HSE06 relaxed it, it was 24% too low.", "The remaining notes are on the crystal's structure and ground state.", "The ground state's band edges weren't searched for again with spin–orbit coupling, so its gap with that may be too wide."]}, "run_times": {"this_property": ["HSE06 single point (28 atoms, 24 k-points): 56 s on 16 vCPUs (AMD EPYC).", "HSE06 DFPT permittivity and Born charges with their ground state (28 atoms, 24 k-points, further k-points of its own for the field's response): 5.9 min on 32 vCPUs (Intel Xeon).", "Together these used 3.4 vCPU-hours."]}}